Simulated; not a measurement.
{"formula": "ZrZn4", "space_group": "Imma", "property": "Bader charges", "method": {"name": "r²SCAN, with Bader's analysis of the density", "program": "our DFT code", "known_error": "In our tests on over 100 crystals, our DFT code's and VASP's mean charges of an element differed by 0.01 e in the median, and by about 0.3 e at most, in perchlorates, where our DFT code's match a calculation with all the electrons."}, "notes": ["Sites are numbered by element in the order of the structure's list, and are given only where an element's atoms differ by 0.05 e or more.", "A Bader charge is not an oxidation state: in a salt it's usually smaller, and in an alloy it also counts how the atoms share the space.", "Our own script averages the atoms' charges, and gives any maximum of the density on a bond between two like atoms of a non-metal or metalloid to those atoms.", "Electrons between the atoms, as in an electride, count as an atom's unless the density has a maximum there."], "values": {"mean_charges_e": {"Zr": 1.36, "Zn": -0.34}, "charges_of_unlike_sites_e": {"Zn1": -0.38, "Zn2": -0.3, "Zn3": -0.34}, "mean_basin_volumes_Å3": {"Zr": 15.1, "Zn": 16.1}}, "structure": {"cell": {"a": 4.199, "b": 5.812, "c": 13.021}, "sites": [["Zr", "4e", 0, 0.25, 0.3902], ["Zn", "4a", 0, 0, 0], ["Zn", "4e", 0, 0.25, 0.6119], ["Zn", "8h", 0, 0.0075, 0.8009]], "relaxed_in": "r²SCAN", "starting_structure": "a calculated one from the Alexandria database"}, "ground_state": {"method": "r²SCAN", "program": "our DFT code", "energy_above_hull_meV_per_atom": 36, "magnetic_order": "none"}, "notes_on_the_results": {"notes": ["The remaining notes are on the crystal's structure and ground state.", "The crystal lies 36 meV per atom above another structure of this formula, one built by analogy with a form of Zr₆Zn₂₃Ge, in space group Fm-3m."]}, "run_times": {"this_property": ["Our DFT code, r²SCAN single point with Bader charges (10 atoms, 560 k-points): 37 s on 4 vCPUs (Intel Xeon)."]}}